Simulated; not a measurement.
{"formula": "PbMgNiF6", "space_group": "P-31c", "property": "effective masses", "method": {"name": "r²SCAN+U without spin–orbit coupling or phonons, as the bare bands' conductivity masses, averaged over each edge's carriers at 300 K", "program": "The DFT code and BoltzTraP2 26.3.1"}, "notes": ["A carrier's mass is the harmonic mean over directions.", "The distance to the next band is the least at one k-point, among the states within 0.1 eV of the edge.", "Spin–orbit coupling on its heavy atoms can change the masses markedly.", "The moments are held in their order, which a real crystal may have lost at 300 K. Another order, even of nearly the same energy, can halve or double a heavy mass.", "These masses can depend strongly on the U, and with the same U two codes differed by a quarter in one of our tests. Real carriers in such a crystal may hop as small polarons, which are left out.", "Coordinates of k are in the reciprocal axes of the conventional cell.", "The remaining notes are on the crystal's structure and ground state.", "In our tests on five chlorides and bromides, the gap in r²SCAN with a U was up to 1.5 eV too narrow. We have tested no fluoride, whose gap may be several eV too narrow.", "With spin–orbit coupling a gap in r²SCAN+U is usually too narrow, so it needn't be nearer the real one than the gap without.", "r²SCAN+U can choose the wrong magnetic order, or give one to a crystal that really has none."], "caution": "Some of these results are doubtful; see the notes after them.", "structure": {"cell": {"a": 5.27, "c": 10.515}, "sites": [["Pb", "2b", 0, 0, 0], ["Mg", "2c", "1/3", "2/3", 0.25], ["Ni", "2d", "2/3", "1/3", 0.25], ["F", "12i", 0.0031, 0.3702, 0.1458]], "relaxed_in": "r²SCAN+U (U = 2.4 eV on Ni)", "starting_structure": "a calculated one from the Alexandria database"}, "values": {"electron_mass_mₑ": 9.5, "electron_masses_by_direction_mₑ": {"in the ab plane": 7.7, "along c": 18}, "electron_density_of_states_mass_mₑ": 11, "effective_density_of_conduction_states_at_300_K_per_cm3": 9.1e+20, "conduction_bottom_at": "near k = (0.35, 0.31, 0.45)", "distance_to_the_next_conduction_band_of_its_spin_eV": 0.02, "hole_mass_mₑ": 2.3, "hole_masses_by_direction_mₑ": {"in the ab plane": 2.6, "along c": 1.9}, "hole_density_of_states_mass_mₑ": 3.5, "effective_density_of_valence_states_at_300_K_per_cm3": 1.6e+20, "valence_top_at": "near k = (0.33, 0.33, 0.15)", "distance_to_the_next_valence_band_of_its_spin_eV": 0.19}, "ground_state": {"method": "r²SCAN+U", "program": "dft", "energy_above_hull_meV_per_atom": 22, "magnetic_order": "antiferromagnetic", "kind_of_order_is_decided_in_this_method": false}, "notes_on_the_results": {"notes": ["The remaining notes are on the crystal's structure and ground state.", "The magnetic order is undecided, since the lowest states are too close to rank with confidence.", "The gap depends on the order: in r²SCAN+U and on the same k-points, another state, with a net moment of 2.0 μB per formula unit, has a gap that is 0.18 eV narrower."], "on_the_method": {"known_error": "We have no test on magnets or on bands as narrow as its electrons', whose masses depend strongly on the functional and the U, and whose real carriers often hop as small polarons."}}, "run_times": {"this_property": ["r²SCAN+U single point with band energies, 6 runs (18 atoms, 196 k-points, spin-polarised): from 11 s (bands at 35 k-points) to 75 s (bands at 320 k-points) on 16 vCPUs, summing to 3.4 min.", "BoltzTraP2, band interpolation and Boltzmann transport (18 atoms, 10 bands, 197 irreducible k-points): 6 s on 4 vCPUs (AMD EPYC).", "Together these used 54 vCPU-minutes."]}}